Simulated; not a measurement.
{"formula": "Pd6AuBi2", "space_group": "C2/m", "property": "electric field gradients and quadrupole couplings", "method": {"name": "r²SCAN", "program": "our DFT code", "known_error": "These runs use's own PAW data, which differ from the ground state's."}, "notes": ["Spin–orbit coupling is left out, which can move the gradients at and beside Au and Bi. In our tests it moved some heavy elements' by next to nothing, and Bi's in Bi₂Se₃ by over half."], "caution": "Some of these results are doubtful; see the notes after them.", "values": {"sites": {"Pd1": {"Vzz_1e21_V_per_m2": 3.71, "asymmetry": 0.99, "isotope": "105Pd", "quadrupole_coupling_size_MHz": 59.2, "highest_NQR_line_MHz": 15.7}, "Pd2": {"Vzz_1e21_V_per_m2": 2.99, "asymmetry": 0.41, "isotope": "105Pd", "quadrupole_coupling_size_MHz": 47.7, "highest_NQR_line_MHz": 13.9}, "Pd3": {"Vzz_1e21_V_per_m2": 3.52, "asymmetry": 0.5, "isotope": "105Pd", "quadrupole_coupling_size_MHz": 56.3, "highest_NQR_line_MHz": 16.2}, "Au": {"Vzz_1e21_V_per_m2": -9.21, "asymmetry": 0.72, "isotope": "197Au", "quadrupole_coupling_size_MHz": 122, "highest_NQR_line_MHz": 65.9}, "Bi": {"Vzz_1e21_V_per_m2": -7.92, "asymmetry": 0.3, "Vzz_axis": "at 33° to its shortest bond (to Pd)", "isotope": "209Bi", "quadrupole_coupling_size_MHz": 80.8, "highest_NQR_line_MHz": 13.4}}}, "structure": {"cell": {"a": 8.815, "b": 4.277, "c": 8.56, "beta": 103}, "sites": [["Pd", "4i", 0.0084, 0, 0.3358], ["Pd", "4i", 0.3398, 0, 0.103], ["Pd", "4i", 0.3421, 0, 0.4428], ["Au", "2a", 0, 0, 0], ["Bi", "4i", 0.3153, 0, 0.7568]], "relaxed_in": "r²SCAN", "starting_structure": "a calculated one from the Alexandria database"}, "ground_state": {"method": "r²SCAN", "program": "our DFT code", "energy_above_hull_meV_per_atom": 22, "magnetic_order": "none"}, "notes_on_the_results": {"notes": ["The gradients are for atoms at rest. Vzz is the tensor's principal value of largest size. A coupling is the size of eQVzz/h, for the isotope's tabulated quadrupole moment Q (Stone, IAEA, INDC(NDS)-0833, 2021, and for Bi arXiv:2503.19488). A site's number counts its element's sites in the structure's order.", "By Löwdin's projections in our DFT code, Bi's p orbital along the axis of Vzz holds 1.05 electrons, and the two across it 1.03 each on average. These counts move charge from anions to cations, so they compare only between sites with like neighbours, and to about 0.03 electron. In our tests an imbalance of under 0.2 electron followed the gradient poorly.", "The gradient at Pd1, Pd2 and Pd3 is what is left of large parts that cancel. In our repeats of gradients over 0.3 × 10²¹ V/m² that passed our other checks, our DFT code's and VASP's sizes differed by over a quarter at 3 of 36 sites of Pd.", "The gradient at Au is less sure than the known error says. Those of linear gold(I) were 11 to 38% too small, and those of square-planar gold(III) up to 1.9 mm/s off, most of all where the measured one is near zero.", "At Pd1, Pd2, Pd3 and Au, a coarser mesh of k-points may change the gradient by up to a quarter, or by 0.04 × 10²¹ V/m² where it is small.", "Where the asymmetry is near 1, Vzz's sign and axis say little."]}, "run_times": {"this_property": ["Our DFT code, r²SCAN single point with electric field gradients (9 atoms, 2,560 k-points): 44 s on 16 vCPUs (Intel Xeon).", "Our DFT code, r²SCAN single point with electric field gradients on a coarser k-mesh as a check (9 atoms, 1,296 k-points): 3.4 min on 4 vCPUs (Intel Xeon).", "Our DFT code, r²SCAN single point (9 atoms, 576 k-points): 19 s on 16 vCPUs (AMD EPYC).", "Together these used 30 vCPU-minutes."]}}